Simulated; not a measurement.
{"formula": "La3ZnAlS7", "space_group": "P6_3", "property": "lattice thermal conductivity", "of": {"temperature_K": 600}, "method": {"name": "the phonons' Boltzmann equation with three-phonon, four-phonon and isotope scattering, and wave-like tunnelling between branches, on forces from r²SCAN", "program": "The DFT code, phono3py 4.13 and FourPhonon 1.3, with our own scripts for the force constants", "known_error": "In our test of r²SCAN near 300 K on 7 crystals with such strongly damped phonons, it was typically a factor of 1.4 from the measured value, and mostly too low."}, "notes": ["The crystal is taken as perfectly ordered, and any mixing of its elements on one kind of site, as in a solid solution, would usually lower the conductivity, and greatly if their masses differ widely.", "The conductivity is a mean over directions, for the perfect lattice as it is at 0 K, whether or not that survives to this temperature.", "The force constants were fitted to the forces in 58 randomly displaced supercells, with Born charges found by perturbation theory with r²SCAN.", "The strongest bonds set the cubic forces' share, which says little of a loosely held atom.", "The carriers' medians are weighted by the heat that each mode carries, and that of the free path needn't be the product of the other two. These medians follow whichever modes still carry the heat, so more scattering can raise them.", "Branches are counted from the lowest at each wavevector.", "The phonons' mesh has 225 wavevectors, and a listed mode's share of the heat is that of all its equivalent wavevectors together. The modes nearest Γ also stand for the longer waves that the mesh misses, so their shares, and those of the lowest frequencies, depend on the mesh.", "Tunnelling between branches is in the conductivity, and is left out of the shares of the heat and of the medians.", "The grains' walls are taken to scatter every phonon. The values by axis within one grain have the bulk crystal's tunnelling.", "An element's sites are numbered in the order in which the structure lists them.", "Wavevectors q are in the reciprocal axes of the conventional cell.", "The remaining notes are on the crystal's structure and ground state.", "The gap in r²SCAN is typically 20 to 30% too narrow, by our tests."], "caution": "Some of these results are doubtful; see the notes after them.", "structure": {"cell": {"a": 10.277, "c": 6.118}, "sites": [["La", "6c", 0.1377, 0.3752, 0], ["Zn", "2a", 0, 0, 0.0635], ["Al", "2b", "1/3", "2/3", 0.4189], ["S", "2b", "1/3", "2/3", 0.7827], ["S", "6c", 0.0927, 0.2486, 0.5334], ["S", "6c", 0.1037, 0.5831, 0.2723]], "relaxed_in": "r²SCAN", "starting_structure": "a calculated one from the Materials Project"}, "values": {"conductivity_W_per_m_K": 0.97, "conductivity_by_axis_W_per_m_K": {"a": 0.87, "b": 0.87, "c": 1.2}, "isotopically_pure_conductivity_W_per_m_K": 0.98, "conductivity_in_100_nm_grains_W_per_m_K": 0.83, "conductivity_by_axis_within_one_100_nm_grain_W_per_m_K": {"a": 0.74, "b": 0.74, "c": 1.0}, "frequency_below_which_heat_is_carried_in_100_nm_grains_cm-1": {"50%": 45, "90%": 113}, "percent_of_heat_by_the_lowest_three_branches_in_100_nm_grains": 65, "lattice_thermal_diffusivity_mm2_per_s": 0.56, "isochoric_heat_capacity_MJ_per_m3_K": 1.73, "heat_carriers": {"median_free_path_nm": 15, "median_speed_km_per_s": 2.3, "median_lifetime_ps": 5.5, "percent_of_heat_capacity_that_carries_half_the_heat": 0.52}, "frequency_below_which_heat_is_carried_cm-1": {"50%": 37, "90%": 101}, "percent_of_heat_by_frequency_cm-1": {"0 to 20": 6, "20 to 40": 50, "40 to 60": 19, "60 to 80": 10, "80 to 100": 5, "100 to 120": 3, "120 to 140": 2, "140 to 160": 1, "over 160": 5}, "percent_of_heat_by_branch": {"1": 24, "2": 30, "3": 17, "4": 4, "5": 2, "6": 1, "7 to 72": 21}, "modes_that_carry_the_most_heat": [{"branch": 2, "at": "q = (1/5, 0, 0)", "equivalent_wavevectors": 6, "frequency_cm-1": 22, "speed_km_per_s": 2.7, "lifetime_ps": 19, "percent_of_heat": 7.7}, {"branch": 2, "at": "q = (1/5, 0, 1/9)", "equivalent_wavevectors": 12, "frequency_cm-1": 27, "speed_km_per_s": 2.6, "lifetime_ps": 12, "percent_of_heat": 7.1}, {"branch": 1, "at": "q = (1/5, 0, 0)", "equivalent_wavevectors": 6, "frequency_cm-1": 20, "speed_km_per_s": 2.6, "lifetime_ps": 17, "percent_of_heat": 6.3}, {"branch": 3, "at": "q = (1/5, 0, 0)", "equivalent_wavevectors": 6, "frequency_cm-1": 36, "speed_km_per_s": 3.9, "lifetime_ps": 7.4, "percent_of_heat": 6.0}, {"branch": 3, "at": "q = (1/5, 0, 1/9)", "equivalent_wavevectors": 12, "frequency_cm-1": 45, "speed_km_per_s": 3.6, "lifetime_ps": 4.9, "percent_of_heat": 5.6}, {"branch": 1, "at": "q = (1/5, 0, 1/9)", "equivalent_wavevectors": 12, "frequency_cm-1": 21, "speed_km_per_s": 2.1, "lifetime_ps": 11, "percent_of_heat": 4.3}, {"branch": 3, "at": "q = (0, 0, 1/9)", "equivalent_wavevectors": 2, "frequency_cm-1": 25, "speed_km_per_s": 4.0, "lifetime_ps": 14, "percent_of_heat": 3.3}, {"branch": 2, "at": "q = (0, 0, 1/9)", "equivalent_wavevectors": 2, "frequency_cm-1": 17, "speed_km_per_s": 2.6, "lifetime_ps": 29, "percent_of_heat": 3.0}], "heat_capacity_weighted_anharmonic_linewidth_percent_of_frequency": 4.1, "cubic_forces_at_classical_thermal_displacements_percent_of_harmonic": 25, "four_phonon_percent_of_heat_carrying_phonons_scattering": 14, "tunnelling_percent_of_conductivity": 27}, "ground_state": {"method": "r²SCAN", "program": "dft", "energy_above_hull_meV_per_atom": 7, "magnetic_order": "none"}, "notes_on_the_results": {"notes": ["The conductivity would be 13% higher without four-phonon scattering, and unchanged in the relaxation-time approximation.", "Our own correction for the longest sound waves, which phono3py's mesh samples poorly, gives 13% of the conductivity.", "Tunnelling isn't calculated again for the mean values without four-phonon scattering, with one isotope of each element and in grains, but is held at 0.26 W/(m K).", "By the fitted force constants, the lowest optical mode at Γ is 45 cm⁻¹, with 55% of its kinetic energy on Zn, 33% on La and 11% on S; and the lowest mode of the waves that double the cell, at M, is 39 cm⁻¹, with 55% of its kinetic energy on Zn, 25% on La and 19% on S (16% on S2). Under 40 cm⁻¹ the fit can be off by tens of cm⁻¹, and can hide a weak instability.", "At 600 K its phonons are strongly damped. Heat then also shifts their frequencies, which is left out, and can change the value by a third or more.", "A separate calculation of its harmonic spectrum, by frozen waves, found no imaginary mode at its own wavevectors.", "The remaining notes are on the crystal's structure and ground state.", "The crystal's relaxation moved far from the starting structure."]}, "run_times": {"this_property": ["Drawing of randomly displaced supercells: 2 s on 4 vCPUs (AMD EPYC).", "r²SCAN single point, 62 runs: from 12 s (72 atoms, 3 k-points) to 79 s (120 atoms, 9 k-points) on 16 vCPUs, summing to 33 min.", "r²SCAN DFPT permittivity and Born charges with their ground state (24 atoms, 45 k-points, further k-points of its own for the field's response): 53 s on 16 vCPUs (AMD EPYC).", "phono3py and FourPhonon, phonon Boltzmann transport with three-phonon scattering and randomly sampled four-phonon processes, after a fit of force constants to given forces (24 atoms, 225 three-phonon q-points): 3.9 min on 16 vCPUs (AMD EPYC).", "Together these used 10 vCPU-hours."]}}